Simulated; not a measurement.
{"material": "amorphous SiO₂/largely crystalline HfO₂ with an oxide layer of 75% Sn and 25% Na", "family": "dipole layers between amorphous silica and largely crystalline hafnia", "design": {"dopant": "Na", "codopant": "Sn", "share": 75}, "added_cations_1e14_per_cm2": {"Na": 1.81, "Sn": 5.44}, "method": "Learned potentials made this structure. NEP89 quenched the two films, and PET-MAD relaxed them, and then, with every mass set to 25 u, melted the middle of the stack at 5000 K, held it at 3200 K for 4.5 ps, cooled it to 1400 K in 9 ps and then to 100 K, and relaxed it. r²SCAN at 500 eV (PAW, Γ point, dipole correction) then relaxed it for up to 12 steps, towards 0.12 eV/Å. Atoms tagged 0 stayed where the potentials put them, and those tagged 2 moved as one body. The undoped stacks' and crystalline oxides' values were calculated beforehand in the DFT code, with the same PAW files. A threshold shift is the vacuum step of a blank, which is the same stack with a layer of HfO₂, less this stack's.", "check_against_measurements": "This method missed its check: for six elements, differences between mean shifts were 0.32 V off, where 0.25 was allowed and predicting no change gives 0.44. That supports a large change's direction, and not its size. The other quantities are unchecked. No measured shift was compared for Na. No measured shift was compared for Sn.", "limits": "There is no silicon channel, gate metal or fixed charge, and the layer was put at the interface by hand. The potentials have no explicit long-range electrostatics. PET-MAD's energies favour large dipoles more than r²SCAN's do, so it probably exaggerates differences between layers. The slab's free faces can set its gap. The melt's height is fixed by an assumed volume for each oxide, which the added thickness mostly repeats.", "note": "This is one small glass. Its step scatters from glass to glass by 0.6 to 1.2 V, depending on the layer, so only the mean of many is a prediction. A state's shares are as the DFT code divides it among the atoms, and another division would give other shares.", "zero_of_the_shifts": "The blank only adds HfO₂ to HfO₂, which should shift nothing, yet its vacuum step lies 0.26 ± 0.05 V from that of the stack with no layer, for an unknown cause. So the zero of these shifts is unsure by about that much, and those from the blank were mostly more negative than the measured ones.", "threshold_shift_of_all_cells_V": {"mean": -0.454, "standard_error": 0.077, "cells": 123, "mean_from_the_stack_with_no_layer": -0.196}, "r2SCAN": {"vacuum_step_hafnia_less_silica_eV": -1.063, "slab_gap_eV": 2.569, "highest_filled_state_shares": {"Si": 0.05, "O": 0.94, "Hf": 0.0, "Sn": 0.0, "Na": 0.02}, "lowest_empty_state_shares": {"Si": 0.03, "O": 0.6, "Hf": 0.02, "Sn": 0.34, "Na": 0.01}, "threshold_shift_V": -0.417, "largest_force_left_eV_per_angstrom": 0.084, "dopants": {"Na": {"effective_coordination_number": 3.14, "oxygen_bond_angstrom": 2.307, "share_of_its_oxygens_on_Si": 0.8, "share_of_its_oxygens_on_Hf": 0.0}, "Sn": {"effective_coordination_number": 4.75, "oxygen_bond_angstrom": 2.0, "share_of_its_oxygens_on_Si": 0.43, "share_of_its_oxygens_on_Hf": 0.43}}, "Si_O_Si_bridges": 39, "oxygens_on_one_Si": 18, "O_O_bonds": 0}, "structure_from_the_learned_potentials": {"cell_angstrom": [10.5, 10.5, 29.0], "elements": "Si O Si O O O O O O Si O O Si O O O Si O O O Si O O O Si O O O O O Si O Si Si Si Si Si Si O O O O O Si Si O O O Si O O Si O Si Si O O Si O Si O O O O Si O O O O O Si O O Hf O O O O O O O O Hf Hf O Hf O O Hf O O O O O O O O O Hf Hf Hf Hf Hf Hf Hf O Hf O O O O O Hf Hf Hf Hf O O O Hf O O O Hf O O O Hf O O O O O Hf Hf O O O O Hf O Hf O O O O O O O Sn O Sn O Sn Sn Sn O O O Na O O O Na Sn", "tags": "001010011000010001111111000001010000111000110110110101100110010001101110211221221112112121212112221212111221111211212211222211222212122112121221111111111111111111111", "positions_angstrom": [[4.132, 8.754, 5.924], [2.688, 8.373, 5.223], [3.033, 3.706, 16.241], [7.721, 10.191, 6.286], [7.584, 7.362, 12.585], [3.812, 10.216, 6.532], [1.936, 1.716, 6.043], [6.887, 1.553, 10.542], [6.998, 0.86, 13.229], [5.612, 3.394, 6.636], [0.353, 2.418, 8.133], [10.269, 0.332, 6.639], [8.254, 7.881, 8.46], [9.281, 5.475, 10.759], [8.756, 3.938, 7.895], [3.432, 5.638, 8.343], [9.342, 2.672, 8.726], [6.403, 2.992, 14.579], [4.054, 3.886, 15.022], [6.949, 4.062, 10.507], [3.586, 8.912, 11.14], [4.51, 2.445, 10.277], [8.647, 3.714, 12.682], [1.183, 6.361, 9.785], [0.407, 1.832, 6.594], [3.043, 1.366, 8.312], [9.001, 9.326, 8.443], [4.945, 4.82, 6.213], [0.233, 7.231, 5.544], [0.934, 5.819, 12.228], [9.237, 6.753, 5.982], [3.374, 7.805, 9.962], [8.638, 3.799, 6.268], [2.546, 6.866, 8.968], [3.883, 5.871, 6.788], [1.753, 7.31, 6.07], [0.089, 6.409, 11.014], [5.619, 4.374, 14.894], [3.881, 10.321, 10.412], [9.83, 2.774, 5.767], [2.514, 5.866, 5.892], [5.71, 3.415, 8.24], [9.25, 1.139, 11.982], [9.304, 3.746, 16.571], [7.04, 8.724, 6.066], [5.516, 8.037, 15.021], [1.987, 1.613, 10.737], [8.46, 1.379, 8.248], [6.025, 2.85, 9.846], [9.406, 3.031, 10.264], [4.424, 7.41, 6.812], [8.257, 8.126, 11.347], [5.634, 8.903, 5.262], [7.691, 0.739, 11.737], [8.486, 4.098, 11.134], [9.16, 6.843, 7.605], [8.917, 5.226, 5.555], [3.311, 1.324, 9.951], [7.791, 7.482, 9.926], [3.354, 1.25, 6.744], [6.888, 8.104, 7.588], [9.918, 7.905, 11.321], [7.098, 3.296, 5.971], [4.581, 2.198, 6.232], [8.854, 0.055, 7.398], [0.049, 9.001, 16.695], [5.771, 5.301, 13.579], [1.863, 7.658, 7.689], [7.811, 9.674, 11.313], [4.785, 8.412, 12.099], [6.395, 1.392, 14.654], [8.114, 7.74, 5.32], [9.166, 1.596, 23.723], [9.152, 10.464, 16.046], [7.923, 5.376, 19.941], [6.357, 1.594, 23.773], [9.167, 5.099, 23.721], [7.95, 8.534, 20.08], [1.427, 3.345, 21.962], [3.922, 8.595, 23.724], [8.027, 7.005, 17.84], [0.368, 5.461, 19.952], [1.348, 8.541, 18.174], [10.461, 10.343, 23.35], [8.004, 3.412, 17.549], [3.914, 3.178, 19.571], [3.917, 1.601, 23.719], [5.91, 3.565, 19.035], [7.794, 1.596, 22.25], [5.24, 8.746, 19.944], [3.958, 6.844, 21.764], [0.963, 3.382, 13.538], [9.173, 8.597, 23.724], [0.108, 6.691, 17.802], [8.292, 8.736, 15.599], [3.914, 5.099, 23.725], [6.356, 5.094, 23.775], [3.952, 3.352, 21.764], [9.464, 7.244, 16.164], [5.211, 6.845, 23.35], [6.57, 8.434, 18.458], [2.546, 5.097, 22.248], [6.926, 1.784, 18.327], [9.39, 6.712, 19.643], [6.855, 5.111, 18.145], [6.677, 3.346, 21.961], [10.464, 6.846, 23.346], [10.445, 8.713, 19.566], [1.841, 4.841, 16.043], [7.598, 10.205, 18.168], [7.917, 1.467, 20.014], [9.203, 3.344, 21.767], [1.477, 5.092, 18.399], [1.267, 1.749, 17.919], [7.794, 5.096, 22.25], [3.934, 6.995, 19.686], [9.206, 10.344, 21.766], [1.108, 5.096, 23.772], [4.901, 9.305, 17.554], [9.056, 10.253, 19.634], [1.107, 1.594, 23.777], [6.363, 8.597, 23.776], [6.68, 10.345, 21.958], [5.206, 3.346, 23.348], [5.544, 6.581, 18.61], [2.984, 6.432, 13.864], [6.682, 6.847, 21.964], [5.214, 10.344, 23.348], [1.43, 10.346, 21.962], [3.957, 10.342, 21.767], [2.6, 6.919, 18.156], [9.207, 6.847, 21.764], [7.232, 0.975, 16.015], [2.549, 8.597, 22.25], [2.543, 1.596, 22.251], [5.026, 1.302, 18.784], [3.136, 5.13, 20.057], [1.433, 6.847, 21.956], [9.339, 2.548, 15.505], [10.457, 3.344, 23.35], [2.952, 1.449, 20.193], [7.799, 8.596, 22.251], [1.114, 8.594, 23.773], [2.678, 8.637, 20.055], [2.213, 9.012, 12.094], [0.084, 3.596, 17.555], [1.846, 3.171, 19.108], [3.625, 4.127, 17.689], [6.151, 5.037, 16.255], [5.758, 7.208, 13.295], [0.413, 7.077, 14.611], [4.498, 9.554, 15.667], [10.129, 0.425, 14.435], [1.998, 8.124, 13.863], [3.904, 10.278, 19.55], [1.336, 5.24, 14.114], [2.253, 10.402, 18.154], [2.361, 2.229, 16.358], [9.967, 0.766, 18.015], [0.554, 10.475, 11.236], [9.191, 5.213, 15.909], [2.593, 9.209, 15.371], [4.906, 0.766, 14.847], [1.441, 3.629, 11.179], [9.8, 2.268, 13.575]]}, "structure_after_r2SCAN": {"cell_angstrom": [10.5, 10.5, 29.0], "elements": "Si O Si O O O O O O Si O O Si O O O Si O O O Si O O O Si O O O O O Si O Si Si Si Si Si Si O O O O O Si Si O O O Si O O Si O Si Si O O Si O Si O O O O Si O O O O O Si O O Hf O O O O O O O O Hf Hf O Hf O O Hf O O O O O O O O O Hf Hf Hf Hf Hf Hf Hf O Hf O O O O O Hf Hf Hf Hf O O O Hf O O O Hf O O O Hf O O O O O Hf Hf O O O O Hf O Hf O O O O O O O Sn O Sn O Sn Sn Sn O O O Na O O O Na Sn", "tags": "001010011000010001111111000001010000111000110110110101100110010001101110211221221112112121212112221212111221111211212211222211222212122112121221111111111111111111111", "positions_angstrom": [[4.132, 8.754, 5.924], [2.688, 8.373, 5.223], [3.052, 3.826, 15.996], [7.721, 10.191, 6.286], [7.597, 7.46, 12.592], [3.812, 10.216, 6.532], [1.936, 1.716, 6.043], [6.845, 1.567, 10.442], [7.019, 0.877, 13.106], [5.612, 3.394, 6.636], [0.353, 2.418, 8.133], [10.269, 0.332, 6.639], [8.254, 7.881, 8.46], [9.206, 5.546, 10.642], [8.756, 3.938, 7.895], [3.432, 5.638, 8.343], [9.342, 2.672, 8.726], [6.321, 3.12, 14.172], [4.003, 3.987, 14.721], [6.917, 4.08, 10.488], [3.581, 8.98, 11.051], [4.471, 2.504, 10.275], [8.671, 3.796, 12.609], [1.159, 6.379, 9.72], [0.407, 1.832, 6.594], [3.043, 1.366, 8.312], [9.001, 9.326, 8.443], [4.945, 4.82, 6.213], [0.233, 7.231, 5.544], [0.869, 5.764, 12.078], [9.237, 6.753, 5.982], [3.398, 7.807, 9.935], [8.638, 3.799, 6.268], [2.546, 6.866, 8.968], [3.883, 5.871, 6.788], [1.753, 7.31, 6.07], [0.035, 6.432, 10.909], [5.551, 4.492, 14.533], [3.917, 10.364, 10.316], [9.83, 2.774, 5.767], [2.514, 5.866, 5.892], [5.71, 3.415, 8.24], [9.234, 1.191, 11.803], [9.307, 3.845, 16.277], [7.04, 8.724, 6.066], [5.422, 8.207, 14.937], [1.968, 1.611, 10.722], [8.46, 1.379, 8.248], [5.988, 2.88, 9.826], [9.42, 3.102, 10.237], [4.424, 7.41, 6.812], [8.249, 8.168, 11.309], [5.634, 8.903, 5.262], [7.685, 0.77, 11.613], [8.462, 4.162, 11.066], [9.16, 6.843, 7.605], [8.917, 5.226, 5.555], [3.3, 1.359, 9.939], [7.748, 7.5, 9.916], [3.354, 1.25, 6.744], [6.888, 8.104, 7.588], [9.907, 7.937, 11.253], [7.098, 3.296, 5.971], [4.581, 2.198, 6.232], [8.854, 0.055, 7.398], [-0.08, 9.142, 16.365], [5.616, 5.434, 13.215], [1.863, 7.658, 7.689], [7.798, 9.706, 11.209], [4.746, 8.555, 12.078], [6.303, 1.542, 14.408], [8.114, 7.74, 5.32], [9.102, 1.79, 23.336], [9.087, 10.624, 15.779], [7.859, 5.576, 19.565], [6.293, 1.787, 23.386], [9.103, 5.292, 23.334], [7.897, 8.703, 19.701], [1.363, 3.538, 21.574], [3.858, 8.788, 23.337], [7.979, 7.16, 17.464], [0.317, 5.655, 19.608], [1.295, 8.707, 17.783], [10.397, 10.537, 22.963], [7.978, 3.605, 17.235], [3.908, 3.363, 19.228], [3.853, 1.795, 23.332], [5.898, 3.758, 18.696], [7.73, 1.789, 21.863], [5.215, 8.911, 19.601], [3.894, 7.038, 21.377], [1.008, 3.424, 13.417], [9.109, 8.79, 23.337], [0.051, 6.858, 17.431], [8.192, 8.927, 15.272], [3.85, 5.292, 23.338], [6.292, 5.288, 23.387], [3.888, 3.545, 21.377], [9.354, 7.4, 15.824], [5.147, 7.039, 22.963], [6.544, 8.619, 18.102], [2.482, 5.29, 21.861], [6.884, 1.975, 17.989], [9.346, 6.896, 19.274], [6.792, 5.287, 17.777], [6.613, 3.539, 21.574], [10.4, 7.039, 22.958], [10.404, 8.87, 19.202], [1.843, 4.95, 15.839], [7.63, 10.366, 17.787], [7.882, 1.63, 19.65], [9.139, 3.538, 21.38], [1.434, 5.292, 18.062], [1.328, 1.885, 17.779], [7.73, 5.289, 21.863], [3.898, 7.182, 19.299], [9.142, 10.537, 21.379], [1.044, 5.289, 23.384], [4.88, 9.614, 17.291], [9.036, 10.421, 19.276], [1.043, 1.788, 23.39], [6.299, 8.79, 23.388], [6.616, 10.538, 21.571], [5.143, 3.539, 22.961], [5.495, 6.787, 18.193], [2.896, 6.524, 13.693], [6.618, 7.04, 21.576], [5.15, 10.537, 22.961], [1.366, 10.539, 21.575], [3.893, 10.536, 21.38], [2.562, 7.112, 17.77], [9.143, 7.04, 21.377], [7.076, 1.207, 15.817], [2.486, 8.79, 21.863], [2.479, 1.789, 21.864], [5.01, 1.512, 18.606], [3.124, 5.348, 19.696], [1.369, 7.041, 21.569], [9.276, 2.573, 15.277], [10.393, 3.538, 22.963], [2.74, 1.572, 19.689], [7.735, 8.789, 21.864], [1.05, 8.787, 23.386], [2.632, 8.811, 19.681], [2.169, 9.099, 11.924], [0.074, 3.694, 17.271], [1.878, 3.463, 18.796], [3.742, 4.305, 17.368], [6.154, 5.198, 15.842], [5.742, 7.351, 13.238], [0.327, 7.201, 14.334], [4.366, 9.772, 15.429], [10.158, 0.482, 14.19], [1.928, 8.214, 13.669], [3.872, 10.427, 19.173], [1.245, 5.322, 13.962], [2.274, 10.495, 17.73], [2.415, 2.35, 16.203], [10.02, 0.908, 17.741], [0.491, 10.465, 11.06], [9.274, 5.293, 15.544], [2.487, 9.304, 15.185], [4.797, 0.93, 14.53], [1.525, 3.693, 11.026], [9.859, 2.321, 13.37]]}, "run_times": ["melt and quench of 2 cells with the learned potential PET-MAD, 64 runs (165 atoms): 2,116 to 9,102 s each on 4 vCPUs (AMD EPYC, Intel Xeon).", "r²SCAN relaxation, 128 runs (165 atoms): 138 to 1,027 s each on 16 vCPUs (AMD EPYC, Intel Xeon).", "HSE06 single point, 4 runs (165 atoms): 750 to 912 s each on 16 vCPUs (Intel Xeon)."]}